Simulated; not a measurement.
{"formula": "Bi2TeSe2", "space_group": "R3m", "property": "a calculation that gave no result", "of": {"calculation": "a switching path"}, "method": {"name": "a switching path, for the crystal as relaxed in r²SCAN+rVV10", "program": "The DFT code for the ground state"}, "notes": ["The remaining notes are on the crystal's structure and ground state.", "The ground state's two gaps alone don't show whether spin–orbit coupling has inverted the bands.", "Without spin–orbit coupling, the gap in r²SCAN+rVV10 of a compound of Pb, Bi or Po can be far wider than the real one, as it is in PbTe and Bi₂Te₃.", "With spin–orbit coupling a gap in r²SCAN+rVV10 is usually too narrow, unless the bands are inverted, so it needn't be nearer the real one than the gap without."], "caution": "The crystal's structure or ground state is in some doubt; see the notes after the results.", "structure": {"cell": {"a": 4.223, "c": 30.063}, "sites": [["Bi", "3a", 0, 0, 0], ["Bi", "3a", 0, 0, 0.2074], ["Te", "3a", 0, 0, 0.3927], ["Se", "3a", 0, 0, 0.6028], ["Se", "3a", 0, 0, 0.8235]], "relaxed_in": "r²SCAN+rVV10", "starting_structure": "a calculated one from the Materials Project"}, "ground_state": {"method": "r²SCAN+rVV10", "program": "dft", "energy_above_hull_meV_per_atom": 1, "magnetic_order": "none"}, "notes_on_the_results": {"notes": ["The polarisation would be the change from a reference, a non-polar structure halfway to the reversed crystal, and each one that DFT was given couldn't be relaxed, or changed too far as it relaxed. The search found only far references, which take a large shear, or a shift of over 1.2 Å for some atom or 0.56 Å as a root mean square. A real crystal may well not switch by so long a route.", "The remaining notes are on the crystal's structure and ground state.", "Learned potentials relaxed some other structures of this formula and put them higher, and DFT didn't calculate them, so one may still be lower."]}, "run_times": {"this_calculation": ["The learned potential PET-OMat, screening of polarisation-switching paths (5 atoms, 2 paths): 9 s on 4 vCPUs (Intel Xeon).", "r²SCAN+rVV10 relaxation, 6 runs (5 atoms): from 20 s (140 k-points, 16 steps) to 40 s (648 k-points, 8 steps) on 16 vCPUs (AMD EPYC), summing to 2.7 min.", "r²SCAN+rVV10 single point (5 atoms, 660 k-points): 14 s on 16 vCPUs (AMD EPYC).", "Together these used 47 vCPU-minutes."]}}